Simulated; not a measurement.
{"formula": "Fe2NiAl", "space_group": "F-43m", "property": "magnetic ground state among collinear orders", "method": {"name": "r²SCAN", "program": "dft", "known_error": "On metals of V to Ni other than oxides and halides in our tests, it told rightly whether a magnet has a net moment or is an antiferromagnet in 82 of 96, made strong magnets' net moments 14% too large on average, and gave moments to 13 of 22 that have no magnetic order. Its competing phases and elements may have used any of our builds. Put on one zero, their energies agreed within 0.13 meV per atom in nine of ten, but about one magnetic run in fifty ended in another state."}, "notes": ["The moments are spins alone, and a site's is that within a sphere whose radius is about 0.4 of its atom's shortest bond.", "A label such as Fe1 counts that element's sites, in the structure's order.", "The polarisation is averaged over about 0.1 eV.", "Moments that are too large can reverse the polarisation's sign, as they do in iron.", "r²SCAN puts the magnetic metals Cr, Fe and Co too low in energy beside many of their compounds, so one that has been made can seem unstable, most of all where that element is among its competing phases.", "In our tests r²SCAN made most magnetic metals' net moments too large, a few by over half. A weak moment can be several times too large, and even a large one may not be real."], "caution": "Some of these results are doubtful; see the notes after them.", "structure": {"cell": {"a": 5.704}, "sites": [["Fe", "4a", 0, 0, 0], ["Fe", "4c", 0.25, 0.25, 0.25], ["Ni", "4b", 0.5, 0.5, 0.5], ["Al", "4d", 0.75, 0.75, 0.75]], "relaxed_in": "r²SCAN", "starting_structure": "a calculated one from the Open Quantum Materials Database"}, "values": {"magnetic_order": "ferromagnetic", "kind_of_order_is_decided_in_this_method": true, "net_moment_μB_per_formula_unit": 5.07, "magnetisation_T": 1.27, "site_moments_μB": {"Fe1": 2.01, "Fe2": 2.86, "Ni": 0.59, "Al": -0.08}, "spin_polarisation_at_fermi_level_percent": 25, "list_of_orders": [{"order": "parallel spins", "energy_meV_per_magnetic_atom": 0}, {"order": "spins opposed in 1/4 of the Fe1–Fe2 pairs at 2.47 Å, half of the Fe2–Fe2 pairs at 4.03 Å and 7/12 of the Fe1–Fe2 pairs at 4.73 Å", "energy_meV_per_magnetic_atom": 107}, {"order": "spins opposed in 1/4 of the Fe1–Fe2 pairs at 2.47 Å, half of the Fe2–Fe2 pairs at 4.03 Å and 3/4 of the Fe1–Fe2 pairs at 4.73 Å", "energy_meV_per_magnetic_atom": 116}, {"order": "spins opposed in all of the Fe1–Fe2 pairs at 2.47 Å, none of the Fe2–Fe2 pairs at 4.03 Å and all of the Fe1–Fe2 pairs at 4.73 Å", "energy_meV_per_magnetic_atom": 310}]}, "measured": ["Measured: saturation moment per atom 1.115 μB (inverse Heusler, Hg2CuTi type, SQUID magnetometry)."], "ground_state": {"method": "r²SCAN", "program": "dft", "energy_above_hull_meV_per_atom": 50}, "notes_on_the_results": {"notes": ["By their coarse meshes of k-points, the list's energies can be several meV off.", "This is the lowest state found from 15 collinear starts. The list's distances and energies, per Fe or Ni atom, are from rougher runs with fewer k-points, on the structure relaxed from parallel spins. With the two compared states relaxed and with the full k-points, the best other state of short period (spins opposed in 1/4 of the Fe1–Fe2 pairs at 2.47 Å, half of Fe2–Fe2 at 4.03 Å and 3/4 of Fe1–Fe2 at 4.73 Å) lies 117 meV per Fe or Ni atom higher. An order that turns over less often, as with two layers up and two down, or unevenly, as with one spin in four, lies closer to parallel spins, at +107 meV per Fe or Ni atom in the rougher runs, but isn't counted as the best other state. The list leaves out further states, from +144 up.", "It isn't a half-metal: the minority spin has a gap of 0.17 eV, but the Fermi level lies 0.09 eV below it."]}}